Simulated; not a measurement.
{"formula": "LaPdSi", "space_group": "P2_1/c", "property": "plasma frequency and Fermi velocity", "method": {"name": "r²SCAN", "program": "The DFT code and BoltzTraP2 26.3.1", "known_error": "In our tests on 28 metals, its plasma frequencies missed the measured ones by 13% in the median and were mostly too high, most of all in the magnets Fe and FeSn, at 1.7 and 2.6 times the measured."}, "notes": ["BoltzTraP2 interpolated the bands from 320 irreducible k-points. The sums over the Fermi surface are at 300 K, without spin–orbit coupling. The plasma frequency is Drude's, unscreened. All electrons are taken to have one mean free path λ, which isn't calculated. Correlations that make electrons heavier are left out."], "values": {"plasma_frequency_eV": 1.44, "rms_fermi_velocity_1e5_m_per_s": 2.1, "resistivity_times_mean_free_path_1e-16_ohm_m2": 54.2, "lowest_plasma_frequency_eV": 1.02, "highest_plasma_frequency_eV": 1.62, "resistivity_times_mean_free_path_along_best_axis_1e-16_ohm_m2": 43.1, "resistivity_times_mean_free_path_along_worst_axis_1e-16_ohm_m2": 86.4}, "structure": {"cell": {"a": 10.954, "b": 5.986, "c": 7.947, "beta": 92.7}, "sites": [["La", "4e", 0.1299, 0.1327, 0.3291], ["La", "4e", 0.3597, 0.6382, 0.4699], ["Pd", "4e", 0.1709, 0.6092, 0.1811], ["Pd", "4e", 0.4463, 0.1002, 0.3433], ["Si", "4e", 0.0786, 0.6291, 0.4684], ["Si", "4e", 0.3605, 0.1408, 0.6313]], "relaxed_in": "r²SCAN", "starting_structure": "a calculated one from the Materials Project"}, "ground_state": {"method": "r²SCAN", "program": "dft", "energy_above_hull_meV_per_atom": 0, "magnetic_order": "none"}, "notes_on_the_results": {"notes": ["The plasma frequency is 1.62 eV along b, 1.61 at 11° from c and 1.02 at 11° from the normal to the bc plane, with a root mean square of 1.44. On their own k-mesh, these sums have 0.39 states per eV and atom at the Fermi level.", "The resistivity times λ is 43.1 × 10⁻¹⁶ Ω m² along b, 48.7 at 9° from c and 86.4 at 9° from the normal to the bc plane, with a harmonic mean of 54.2."]}, "run_times": {"this_property": ["r²SCAN single point with band energies, 5 runs (24 atoms, 90 k-points): from 47 s to 1.9 min (both of those: bands at 320 k-points) on 16 vCPUs, summing to 6.7 min.", "BoltzTraP2, band interpolation and Boltzmann transport, 3 runs (24 atoms): from 2 s (8 bands, 50 irreducible k-points) to 3 s (9 bands, 320 irreducible k-points) on 4 vCPUs (AMD EPYC), summing to 8 s.", "Together these used 1.8 vCPU-hours."]}}